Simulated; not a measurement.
{"formula": "SrAg(SO4)2", "space_group": "P-1", "property": "electric field gradients and quadrupole couplings", "method": {"name": "r²SCAN", "program": "dft", "known_error": "In our tests on 74 crystals, none a known magnet or with a U, 83 quadrupole couplings lay typically 10% from the measured ones, but small ones can be far off, and in four salts with nearly degenerate d orbitals Fe's Mössbauer splittings were mostly 1.6 to 3 times too large."}, "notes": ["The gradients are for atoms at rest. Vzz is the tensor's principal value of largest size. A coupling is the size of eQVzz/h, for the isotope's tabulated quadrupole moment Q (Stone, IAEA, INDC(NDS)-0833, 2021). A site's number counts its element's sites in the structure's order.", "The gradients are those of the magnetic state, whose order, uneven filling of the orbitals or slight distortion can give a site a gradient or an asymmetry that the structure's symmetry forbids. Where it makes a site's atoms differ, the largest is given. An NQR line leaves out the hyperfine field of that order, which would split it.", "The remaining notes are on the crystal's structure and ground state.", "r²SCAN can choose the wrong magnetic order, or give one to a crystal that really has none."], "caution": "The crystal's structure or ground state is in some doubt; see the notes after the results.", "values": {"sites": {"Ag": {"Vzz_1e21_V_per_m2": -14.3, "asymmetry": 0.27}, "Sr": {"Vzz_1e21_V_per_m2": -3.13, "asymmetry": 0.33, "isotope": "87Sr", "quadrupole_coupling_size_MHz": 23.1, "highest_NQR_line_MHz": 3.81}, "S": {"Vzz_1e21_V_per_m2": -1.36, "asymmetry": 0.64, "isotope": "33S", "quadrupole_coupling_size_MHz": 2.28, "highest_NQR_line_MHz": 1.22}, "O1": {"Vzz_1e21_V_per_m2": 13.3, "asymmetry": 0.54, "Vzz_axis": "towards a neighbouring S", "isotope": "17O", "quadrupole_coupling_size_MHz": 8.22, "highest_NQR_line_MHz": 2.35}, "O2": {"Vzz_1e21_V_per_m2": 12.9, "asymmetry": 0.6, "Vzz_axis": "towards a neighbouring S", "isotope": "17O", "quadrupole_coupling_size_MHz": 7.97, "highest_NQR_line_MHz": 2.25}, "O3": {"Vzz_1e21_V_per_m2": 12.5, "asymmetry": 0.08, "Vzz_axis": "towards a neighbouring S", "isotope": "17O", "quadrupole_coupling_size_MHz": 7.72, "highest_NQR_line_MHz": 2.31}, "O4": {"Vzz_1e21_V_per_m2": 12.4, "asymmetry": 0.14, "Vzz_axis": "towards a neighbouring S", "isotope": "17O", "quadrupole_coupling_size_MHz": 7.69, "highest_NQR_line_MHz": 2.3}}}, "structure": {"cell": {"a": 4.86, "b": 4.902, "c": 7.67, "alpha": 86.89, "beta": 72.55, "gamma": 61.07}, "sites": [["Ag", "1a", 0, 0, 0], ["Sr", "1g", 0, 0.5, 0.5], ["S", "2i", 0.4685, 0.7745, 0.2574], ["O", "2i", 0.1925, 0.262, 0.8062], ["O", "2i", 0.2379, 0.0548, 0.1863], ["O", "2i", 0.3502, 0.833, 0.4609], ["O", "2i", 0.4726, 0.4914, 0.2024]], "relaxed_in": "r²SCAN", "starting_structure": "a calculated one from the Alexandria database"}, "ground_state": {"method": "r²SCAN", "program": "dft", "energy_above_hull_meV_per_atom": 36, "magnetic_order": "antiferromagnetic"}, "notes_on_the_results": {"notes": ["By Löwdin's projections, O1's p orbital along the axis of Vzz holds 1.45 electrons, and the two across it 1.77 each on average; O2's p orbital along the axis of Vzz holds 1.45 electrons, and the two across it 1.76 each on average; O3's p orbital along the axis of Vzz holds 1.45 electrons, and the two across it 1.76 each on average. These counts move charge from anions to cations, so they compare only between sites with like neighbours, and to about 0.03 electron. In our tests such counts followed large changes of a gradient, but not always those of about 10%.", "The remaining notes are on the crystal's structure and ground state.", "The crystal's relaxation began in space group R-3 with 12 atoms in the primitive cell, and didn't keep that symmetry.", "Without a U, the gap in r²SCAN of a compound with moments on an open d shell can be several times too narrow."]}, "run_times": {"this_property": ["r²SCAN single point with electric field gradients (24 atoms, 144 k-points, spin-polarised): 31 s on 16 vCPUs (AMD EPYC).", "r²SCAN single point (24 atoms, 144 k-points, spin-polarised): 42 s on 16 vCPUs (AMD EPYC).", "Together these used 19 vCPU-minutes."]}}